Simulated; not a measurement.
{"formula": "Li4Br3Cl", "space_group": "Pmn2_1", "property": "refractive index and optical absorption", "method": {"name": "r²SCAN by independent particles, moved to HSE06's gap, without excitons, local fields, phonons or spin–orbit coupling", "program": "dft", "known_error": "In our tests on 54 crystals with direct gaps over 1.2 eV, it missed the refractive index measured below the gap by 3% on average, while Abbe numbers were about a quarter too high, and absorption near the edge was often only half the measured."}, "notes": ["The onsets rest on HSE06's gap, which is too narrow in such halides, and leave out excitons, which lower a real edge and so take back part of that error. In our tests on five, that gap lay from 1.5 eV under the measured edge of absorption to 0.3 above it.", "The remaining notes are on the crystal's structure and ground state.", "The gap of a halide in r²SCAN is typically 25 to 35% too narrow, by our tests."], "caution": "Some of these results are doubtful; see the notes after them.", "structure": {"cell": {"a": 8.177, "b": 7.087, "c": 6.575}, "sites": [["Li", "2a", 0, 0.1496, 0], ["Li", "2a", 0, 0.829, 0.4755], ["Li", "4b", 0.2404, 0.6728, 0.0009], ["Br", "2a", 0, 0.1611, 0.6142], ["Br", "4b", 0.2492, 0.3318, 0.1149], ["Cl", "2a", 0, 0.8311, 0.1144]], "relaxed_in": "r²SCAN", "starting_structure": "a calculated one from the Alexandria database"}, "values": {"refractive_index_at_long_wavelengths": 1.64, "electronic_permittivity": 2.7, "refractive_index_at_589_nm": 1.67, "refractive_index_at_589_nm_by_polarisation": {"along a": 1.66, "along b": 1.66, "along c": 1.67}, "birefringence_at_long_wavelengths": 0.006, "birefringence_at_589_nm": 0.006, "abbe_number": 42, "onset_of_direct_absorption_at_1_per_μm_eV": 6.38, "onset_above_band_gap_eV": 0.03, "onset_of_direct_absorption_at_10_per_μm_eV": 6.97, "direct_absorption_at_589_nm_per_μm": 0, "efficiency_of_an_ideal_solar_cell_0.5_μm_thick_by_direct_absorption_percent": 0.0}, "ground_state": {"method": "r²SCAN", "program": "dft", "energy_above_hull_meV_per_atom": 2, "magnetic_order": "none"}, "notes_on_the_results": {"notes": ["Every transition is moved up by 0.54 eV, which makes the least direct gap 6.35 eV, as in HSE06. That is also its band gap.", "The transition across r²SCAN's least direct gap, at Γ, is allowed: its Kane energy 2|p|²/m is 3.13 eV, as a mean over polarisations (0.00 along a, 0.00 along b and 9.4 along c). Another strong transition lies only 0.04 eV higher, and isn't counted.", "The polarisations' onsets lie close together: their spread, from where one reaches 1 per μm to where all do, is 0.04 eV.", "Up to 13 eV, the mean ε₂, smoothed by 0.1 eV, has peaks of 4.4 at 8.9 eV and 6.0 at 11.0 eV.", "Spin–orbit coupling, which is left out, narrows the least direct gap by 0.15 eV, and may move the onsets by as much."]}, "run_times": {"this_property": ["HSE06 single point with band energies (16 atoms, 3×3×3 k-mesh, bands at 7 k-points): 12 s on 16 vCPUs (AMD EPYC).", "r²SCAN single point with independent-particle optics (16 atoms, 48 k-points, 24-point k-mesh for the optics, 116 bands, k·p interpolation between the k-points): 36 s on 4 vCPUs (AMD EPYC).", "r²SCAN single point with independent-particle optics (16 atoms, 48 k-points, 1 k-point for the optics, 45 empty bands): 12 s on 4 vCPUs (AMD EPYC).", "Together these used 6.4 vCPU-minutes."]}}